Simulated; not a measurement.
{"formula": "Hf3Ru3Ge2Si", "space_group": "P-62m", "property": "relaxed structure and formation energy", "method": {"name": "r²SCAN", "program": "dft", "known_error": "On alloys and other crystals with few anions or none in our tests, it missed measured formation enthalpies by 0.05 eV per atom and volumes by 1.5% on average. Its competing phases and elements may have used any of our builds. Put on one zero, their energies agreed within 0.13 meV per atom in nine of ten, but about one magnetic run in fifty ended in another state."}, "notes": ["A learned potential took the relaxation's first steps, and DFT finished it. No distortion of lower symmetry was looked for, except any that an order of spins or orbitals brings, so the crystal may be unstable against one.", "The values with spin–orbit coupling rest on a further run, with no atom moved. All the others leave it out.", "The hull is built from a list of measured and predicted phases of these elements, in the same method. Most of those were relaxed by a learned potential and then loosely by DFT, which in a few left the potential's cell as it was.", "In our tests the cohesive energies of 22 transition metals missed by 0.4 eV per atom on average, and a compound carries its elements' errors in proportion.", "The states at the Fermi level are averaged over about 0.1 eV.", "Our list of phases has no other structure of this formula, so none was compared."], "structure": {"cell": {"a": 6.718, "c": 3.661}, "sites": [["Hf", "3f", 0.4093, 0, 0], ["Ru", "3g", 0.7586, 0, 0.5], ["Ge", "2d", "1/3", "2/3", 0.5], ["Si", "1a", 0, 0, 0]], "relaxed_in": "r²SCAN", "before_relaxation": {"source": "a calculated one from the Open Quantum Materials Database", "space_group": "P-62m", "cell": {"a": 6.75, "c": 3.684}, "sites": [["Hf", "3f", 0.4087, 0, 0], ["Ru", "3g", 0.7581, 0, 0.5], ["Ge", "2d", "1/3", "2/3", 0.5], ["Si", "1a", 0, 0, 0]]}}, "values": {"formation_energy_eV_per_atom": -0.895, "energy_above_hull_meV_per_atom": 0, "cohesive_energy_eV_per_atom": 6.5, "band_gap_eV": 0.0, "states_at_fermi_level_per_eV_per_atom": 0.38, "unenhanced_sommerfeld_coefficient_mJ_per_K2_per_mol_of_atoms": 0.9, "density_g_per_cm3": 11.74, "volume_Å3_per_atom": 15.9, "magnetic_order": "none", "formation_energy_with_spin_orbit_eV_per_atom": -0.897, "band_gap_with_spin_orbit_eV": 0.0, "states_at_fermi_level_with_spin_orbit_per_eV_per_atom": 0.38, "dimensions_of_bonding": 3, "is_polar": false, "nearest_neighbours_Å": {"Ru–Si": 2.45, "Ru–Ge": 2.6, "Hf–Ge": 2.74}, "neighbours": {"Hf": "4 Ge at 2.74 Å, 1 Si at 2.75 Å, 6 Ru (2 at 2.98 and 4 at 3.01 Å) and 4 Hf at 3.52 Å", "Ru": "2 Si at 2.45 Å, 2 Ge at 2.60 Å, 2 Ru at 2.81 Å and 6 Hf (2 at 2.98 and 4 at 3.01 Å)", "Ge": "3 Ru at 2.60 Å and 6 Hf at 2.74 Å", "Si": "6 Ru at 2.45 Å and 3 Hf at 2.75 Å"}, "shortest_distances_of_other_pairs_Å": {"Ge–Ge": 3.66, "Si–Si": 3.66}, "lowest_mixture_of_other_formulas": [{"formula": "HfRuGe", "space_group": "Ima2", "share_of_atoms": 0.667, "formation_energy_eV_per_atom": -0.815, "structure_is_by_analogy": true}, {"formula": "HfRuSi", "space_group": "Ima2", "share_of_atoms": 0.333, "formation_energy_eV_per_atom": -0.994, "structure_is_from": "the Materials Project"}], "energy_above_that_mixture_meV_per_atom": -21}, "notes_on_the_results": {"notes": ["The formation energy is relative to hcp Hf, hcp Ru, diamond Ge and diamond Si.", "The relaxed crystal is itself among the listed phases, one from OQMD.", "No lower state came from starting with parallel or opposed spins."]}, "run_times": {"relaxation_and_ground_state": ["The learned potential PET-MAD, first guess at the structure, which DFT may not use (9 atoms): 13 s on 4 vCPUs (Intel Xeon).", "r²SCAN single point, 9 runs: from 11 s (9 atoms, 270 k-points, light settings) to 54 s (18 atoms, 135 k-points, spin-polarised, light settings) on 4 vCPUs (AMD EPYC), summing to 3.7 min.", "r²SCAN single point, 3 runs (18 atoms, 180 k-points, spin-polarised, light settings): 27 to 56 s each on 16 vCPUs (AMD EPYC), summing to 2.0 min.", "r²SCAN relaxation (9 atoms, 360 k-points, 5 steps): 28 s on 4 vCPUs (AMD EPYC).", "r²SCAN relaxation (9 atoms, 896 k-points, 4 steps): 16 s on 16 vCPUs (AMD EPYC).", "r²SCAN single point with band energies (9 atoms, 396 k-points, bands at 148 k-points): 34 s on 4 vCPUs (AMD EPYC).", "r²SCAN single point with density of states (9 atoms, 200 k-points, 1,600-point k-mesh for the density of states): 25 s on 4 vCPUs (AMD EPYC).", "r²SCAN+SOC single point with density of states (9 atoms, 200 k-points, 1,600-point k-mesh for the density of states): 29 s on 16 vCPUs (AMD EPYC).", "Together these used 66 vCPU-minutes."]}}